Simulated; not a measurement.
{"formula": "Ca2IrCu", "space_group": "P4/mmm", "property": "optical response and colour of a metal", "method": {"name": "r²SCAN", "program": "dft", "known_error": "In our tests on 21 metals, its reflectance near 633 nm missed the measured one by 4 percentage points in the median, but by 19 to 28 in copper, TiN and AuAl₂, and in an earlier test by 38 in VN."}, "notes": ["The spectrum is that of independent particles, without local fields or spin–orbit coupling. The free electrons' damping isn't calculated, but taken as 0.1 eV. The transitions between bands are smeared by 0.1 eV, and their lifetimes, which would smooth peaks and dips, are left out.", "A reflectance is a flat surface's at normal incidence, and the colour is that of its mirror reflection in daylight. They and ε are means over polarisations. The film is free-standing and has that mean ε, and the sunlight is AM1.5G. The sphere is far smaller than the wavelength, and a value for a range is a mean over photon energy.", "r²SCAN puts the filled d bands of Cu too high, so any transitions from them begin too low, in a true metal by some tenths of an eV.", "The lowest plasmon is taken as the first energy at which ε₁ rises through zero with an ε₂ under 2, or under 5 if that zero is sharp. The strongest peak of energy loss can lie far higher. Over 8 eV ε₁ often grazes zero, so the plasmon can be many eV wide, and another zero could have counted. Its energy hasn't been tested against measurement."], "values": {"unscreened_plasma_energy_of_free_electrons_eV": 4.46, "least_unscreened_plasma_energy_over_polarisations_eV": 4.34, "polarisation_of_plasmon_and_onset": "none, as they are those of the mean ε", "lowest_plasmon_eV": 10.39, "interband_onset_eV": null, "reflectance_percent": {"450 nm": 58, "550 nm": 65, "633 nm": 72, "650 nm": 73}, "permittivity_at_633_nm": {"ε1": -13, "ε2": 12}, "interband_ε2": {"0.5 eV": 52, "0.75 eV": 37, "1 eV": 36, "1.25 eV": 39, "1.5 eV": 29, "2 eV": 11, "3 eV": 5.3, "5 eV": 5.3}, "plasmonic_quality_−ε1/ε2_at_633_nm": 1.1, "colour_CIELAB": {"L*": 85, "a*": 1, "b*": 7, "C*": 7}, "sunlight_absorbed_by_an_opaque_piece_percent": 33, "daylight_through_a_10_nm_film_percent": 35, "width_of_hyperbolic_range_eV": 0.0, "absorption_of_a_small_sphere_in_water_um2_per_um3": {"400 to 700 nm": 30, "700 to 1350 nm": 3.8}, "mean_interband_ε2_from_800_to_2500_nm": 37}, "structure": {"cell": {"a": 3.386, "c": 7.224}, "sites": [["Ca", "2g", 0, 0, 0.2332], ["Ir", "1c", 0.5, 0.5, 0], ["Cu", "1d", 0.5, 0.5, 0.5]], "relaxed_in": "r²SCAN", "starting_structure": "a guess, made by putting other elements into a known structure and scaling its cell"}, "ground_state": {"method": "r²SCAN", "program": "dft", "energy_above_hull_meV_per_atom": 194, "magnetic_order": "none"}, "notes_on_the_results": {"notes": ["The free electrons' plasma energy is 4.46 eV (4.5 across c and 4.3 along c). The mean ε₁ first rises through zero at 4.26 eV, but with an ε₂ of 4.1 that is too damped to count as a plasmon. With such a loss a zero counts only if its width is under a fifth of its energy, and this one's width is 2.00 eV. The lowest zero that is sharp, or has little loss, is the plasmon at 10.39 eV.", "Up to 8 eV, the mean ε₂ of the transitions between bands has a local peak of 6.7 at 5.4 eV. It is already over 1 at 0.3 eV, the lowest energy that is looked at, so no onset is given. A clear window, in which it stays under 1 just above the plasmon, is looked for only where the plasmon lies under 5 eV.", "At 633 nm, depending on the polarisation, it reflects 71% across c and 73% along c, a contrast of 2 points.", "Between 0.5 and 5 eV, a small sphere of it in water absorbs with its most prominent peak at 3.32 eV, where its cross-section for each volume is 70 μm² per μm³ and ε is −2.3 + 4.4i. The sphere's plasmon needs ε₁ near −3.5 and a small ε₂.", "From 0.81 eV to 1.36 eV, ε₁ is negative for one polarisation and positive for another, and that is the widest of several such stretches. But to count as hyperbolic it has to be larger in size than ε₂ in both, and no such range is 0.05 eV wide. Within that stretch it comes nearest at 1.16 eV, where ε is −21 + 41i across c and 22 + 44i along c."]}, "run_times": {"this_property": ["r²SCAN single point with independent-particle optics (4 atoms, 726 k-points, 363-point k-mesh for the optics, 69 bands, k·p interpolation between the k-points): 45 s on 4 vCPUs (AMD EPYC)."]}}